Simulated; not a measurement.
{"formula": "Sb2Te3", "space_group": "R-3m", "property": "a dopant's or impurity's charge states, levels and formation energy", "of": {"defect": "V on Sb's site"}, "series": ["Guests on Sb's site in Sb2Te3 (R-3m)", "V on Sb's site in different crystals"], "results": {"r²SCAN+rVV10": {"method": {"name": "r²SCAN+rVV10 supercell at one k-point, searched from several starting structures in PBEsol, corrected for its size, and set against HSE06's band edges, with the energies of the states that are stable or nearly so from a larger supercell of 95 atoms at four k-points", "program": "VASP 6.6.1 for the supercells and the alignment of the band edges, and our DFT code for the host's permittivities, gap in HSE06 and competing phases, with our own scripts for the search, the relaxations and the size correction", "known_error": "As it's run here, against 45 measured levels of 3d metals on a site (19 in Si or Ge), this method was 0.21 eV off on average, or 17% of the gap (101% at worst), and mostly too high, where guessing mid-gap is 24% off. Any that it didn't find in the gap (8) count as at its edge. That missed our pass mark, since it often mistook the change from one guest to another. As it's run here, 30 levels of 3d metals were 0.19 eV from measured ones on average, or 22% of their mean depth, and mostly too high. Any that it didn't find in the gap (1) count as at its edge. For impurities of all sorts it missed our pass mark in Ge, since it lacked over a fifth of the levels and it often mistook the change from one guest to another: 29 levels were 24% of the gap off on average, and mostly too high. The tests of the method as it's run here weren't blind: the calculation, and our rules for which values count, were refined after results on those cases had been seen, though nothing was fitted to them. With earlier builds and no larger supercell, a blind test passed our mark on 28 levels of Ti to Cu, nearly all in tetrahedral semiconductors, whose depths were 0.18 eV from measured ones on average (21% of the mean depth), though both in gaps of over 3.5 eV were 0.8 eV too high. Formation energies were checked only for 8 interstitial 3d metals in Si, and were 0.43 eV (16%) from measured ones on average, and mostly too low.", "formation_energies": "They are VASP's, all lowered by 0.03 eV, which is our DFT code's difference from it on single points at a charge of −1, each with its own elements. That is because VASP's PAW files here are lighter."}, "values": {"host_band_gap_in_HSE06_eV": 0.43, "stable_charges": [0, -1], "further_charges_may_be_stable": true, "transition_levels": [{"charges": "0/-1", "above_valence_band_eV": null, "below_conduction_band_eV": null}], "formation_energy_with_fermi_level_at_valence_band_top_eV": {"0": null, "-1": 0.42}, "formation_energy_with_fermi_level_in_mid_gap_eV": 0.2, "growth_for_these_energies": {"favours_the_defect": "most", "chemical_potentials_from_elements_at_0_K_eV": {"V": -1.22, "Sb": 0.0}, "in_equilibrium_with": ["elemental Sb", "solid VTe₂ (structure by analogy)"]}, "unpaired_electrons": {"-1": 3}}, "bader_charges": {"method": "Bader's partition of r²SCAN+rVV10's density in our DFT code, on VASP's structures and spins, in units of e. They are usually much smaller than formal charges.", "by_the_cell's_charge": {"−1": {"guest": 1.07, "atom_that_it_replaces": 0.59, "nearest_neighbours": [{"element": "Te", "count": 6, "mean_charge": -0.55, "in_the_perfect_crystal": -0.42}]}}}, "second_code": {"method": "Our DFT code repeated the stable states in r²SCAN+rVV10 as single points on VASP's structures and spins, with its own PAW files and its own energies of the elements. It then searched each for a lower electronic state, with the spin free and the atoms held. The structures, the band edges, any change in a larger supercell and any hydrogen-like estimate are taken from the first calculation, so those aren't checked.", "formation_energy_from_the_elements_in_mid_gap": {"VASP_eV": -0.98, "dft_eV": -1.02, "difference_as_percent": -3.5}, "search_by_charge": {"−1": "It found no state more than 0.05 eV lower."}}}, "HSE06": {"method": {"name": "HSE06 supercell at one k-point, with the atoms relaxed from where r²SCAN+rVV10 left them after a search in PBEsol, and corrected for its size, with r²SCAN+rVV10's changes of energy in a larger supercell of 95 atoms at four k-points", "program": "Our DFT code, after the semilocal runs in VASP 6.6.1, with our own scripts for the search, the relaxations and the size correction", "known_error": "As it's run here, against 45 measured levels of 3d metals on a site (19 in Si or Ge), this method was 0.18 eV off on average, or 16% of the gap (101% at worst), where guessing mid-gap is 24% off. Any that it didn't find in the gap (7) count as at its edge. That missed our pass mark, since it often mistook the change from one guest to another. As it's run here, 30 levels of 3d metals were 0.18 eV from measured ones on average, or 21% of their mean depth. Any that it didn't find in the gap (5) count as at its edge. For impurities of all sorts it missed our pass mark in Ge, since it lacked over a fifth of the levels and it often mistook the change from one guest to another: 30 levels were 24% of the gap off on average, and mostly too high. The tests of the method as it's run here weren't blind: the calculation, and our rules for which values count, were refined after results on those cases had been seen, though nothing was fitted to them."}, "values": {"host_band_gap_eV": 0.47, "stable_charges": [0, -1], "further_charges_may_be_stable": true, "transition_levels": [{"charges": "0/-1", "above_valence_band_eV": null, "below_conduction_band_eV": null}]}}, "DD-RSH-CAM": {"method": {"name": "DD-RSH-CAM supercell at one k-point, with the atoms relaxed from where r²SCAN+rVV10 left them after a search in PBEsol, and corrected for its size, with r²SCAN+rVV10's changes of energy in a larger supercell of 95 atoms at four k-points", "program": "Our DFT code, after the semilocal runs in VASP 6.6.1, with our own scripts for the search, the relaxations and the size correction", "known_error": "As it's run here, against 42 measured levels of 3d metals on a site (19 in Si or Ge), this method was 0.23 eV off on average, or 19% of the gap (89% at worst), where guessing mid-gap is 24% off. Any that it didn't find in the gap (7) count as at its edge. That missed our pass mark, since it often mistook the change from one guest to another. It gave no value for 3 more. As it's run here, 27 levels of 3d metals were 0.44 eV from measured ones on average, or 51% of their mean depth. We count that as a miss. Any that it didn't find in the gap (7) count as at its edge. It gave no value for 3 more, which may be the harder ones. For impurities of all sorts it missed our pass mark in Ge, since it lacked over a fifth of the levels and it often mistook the change from one guest to another: 30 levels were 23% of the gap off on average, and mostly too high. The tests of the method as it's run here weren't blind: the calculation, and our rules for which values count, were refined after results on those cases had been seen, though nothing was fitted to them."}, "values": {"host_band_gap_eV": 0.28, "stable_charges": [0, -1], "further_charges_may_be_stable": true, "transition_levels": [{"charges": "0/-1", "above_valence_band_eV": null, "below_conduction_band_eV": null}]}}}, "agreement": "The functionals r²SCAN+rVV10, HSE06 and DD-RSH-CAM agree that this defect can turn negative (an acceptor level), and that it is stable at a charge of 0 and −1. A level counts here however deep it is, and needn't dope the crystal. Further charges may be stable in each. No level has a value in two of them. Levels that aren't settled in r²SCAN+rVV10, HSE06 and DD-RSH-CAM are left out of this comparison, and may differ more. These results aren't independent: the hybrids start from r²SCAN+rVV10's structures and spins, or from each other's, and try no other charge, and r²SCAN+rVV10 takes HSE06's band edges.", "formation_energy_from_the_elements_in_mid_gap": {"about": "The guest comes from its element at 0 K, and any atom that it replaces returns to its own, so no compound limits their chemical potentials. The Fermi level is in the middle of HSE06's gap, and each method has its own lowest charge there. The elements have r²SCAN's structures and magnetic orders in each method, but for weak moments and moves worth under 0.05 eV, and any change that r²SCAN found in a larger supercell is added in each. Unless it's noted otherwise, the r²SCAN and rev-vdW-DF2 values are VASP's, shifted by our DFT code's difference from it on single points in r²SCAN. The HSE06 value comes from the same code and supercells as its levels, with no dispersion forces. The rev-vdW-DF2 value comes from single points in VASP on r²SCAN's structures and spins, at each charge within 0.5 eV of the lowest in r²SCAN. HSE06's and rev-vdW-DF2's formation energies haven't been checked against measurements.", "r²SCAN+rVV10": {"program": "VASP, shifted towards our DFT code", "charge": -1, "energy_eV": -1.02}, "HSE06": {"no_value": "It isn't settled in this method."}, "rev-vdW-DF2": {"program": "VASP, shifted towards our DFT code", "charge": -1, "energy_eV": -0.17}, "agreement": {"on_the_sign": "they agree", "spread_eV": 0.85, "spread_as_percent_of_the_mean_size": 143}}, "explaining_quantities": {"about": "These are for the first supercell, and the charges that came out stable, except those whose energy is only an estimate. Each functional relaxes from the last one's structure, and stops once it's predicted to gain under 8 meV more (16 in r²SCAN, after its first step), so distances may be a few hundredths of an Å off its own minimum, or still the last one's. One k-point can split bonds that should be equal, by as much as 6% for a soft centre in a narrow gap, and so a splitting of that size doesn't show a real distortion. A guest's move off its site may be false too. Orbitals are Kohn–Sham ones at the supercell's one k-point, which misses the band edges, and count from that functional's own valence-band top with no correction for the cell's charge, so they aren't transition levels. The nearest atoms needn't all be bonded.", "host_band_edges_on_r²SCAN+rVV10's_structure_with_the_mean_potentials_aligned": {"r²SCAN+rVV10": {"valence_band_top_eV": 0.0, "conduction_band_bottom_eV": 0.26}, "HSE06": {"valence_band_top_eV": -0.16, "conduction_band_bottom_eV": 0.27}}, "host_static_permittivity_in_r²SCAN_principal_values": [32.1, 232.4, 232.4], "r²SCAN+rVV10": {"moments_and_shares": "within VASP's atomic spheres", "nearest_atoms_of_the_replaced_atom_Å": {"Te": [2.98, 3.01, 3.02, 3.16, 3.17, 3.17]}, "by_charge": {"-1": {"nearest_atoms_Å": {"Te": [2.83, 2.84, 2.85, 2.9, 2.91, 2.92]}, "guest_off_its_site_Å": 0.22, "largest_move_of_a_host_atom_Å": 0.32, "the_cell's_moment_μB": 3, "moment_on_the_guest_μB": 2.52, "highest_filled_orbital": {"eV": -0.11, "percent_on_the_guest": 42}, "lowest_empty_orbital": {"eV": 0.42, "percent_on_the_guest": 4}}}}, "HSE06": {"moments_and_shares": "Hirshfeld's and Voronoi's, in our DFT code", "nearest_atoms_of_the_replaced_atom_Å": {"Te": [2.97, 3.0, 3.0, 3.15, 3.16, 3.16]}, "by_charge": {"-1": {"is_settled": false, "nearest_atoms_Å": {"Te": [2.88, 2.89, 2.9, 2.91, 2.92, 2.92]}, "guest_off_its_site_Å": 0.22, "largest_move_of_a_host_atom_Å": 0.26, "the_cell's_moment_μB": 3, "moment_on_the_guest_μB": 2.78, "highest_filled_orbital": {"eV": -0.23, "percent_on_the_guest": 6}, "lowest_empty_orbital": {"eV": 0.68, "percent_on_the_guest": 1}}}}, "DD-RSH-CAM": {"moments_and_shares": "Hirshfeld's and Voronoi's, in our DFT code", "nearest_atoms_of_the_replaced_atom_Å": {"Te": [2.97, 3.0, 3.01, 3.16, 3.17, 3.17]}, "by_charge": {"-1": {"is_settled": false, "nearest_atoms_Å": {"Te": [2.9, 2.91, 2.92, 2.95, 2.95, 2.95]}, "guest_off_its_site_Å": 0.22, "largest_move_of_a_host_atom_Å": 0.26, "the_cell's_moment_μB": 3, "moment_on_the_guest_μB": 2.83, "highest_filled_orbital": {"eV": -0.28, "percent_on_the_guest": 2}, "lowest_empty_orbital": {"eV": 0.5, "percent_on_the_guest": 1}}}}}, "structure": {"host": {"relaxed_in": "r²SCAN+rVV10", "relaxed_by": "our DFT code", "cell": {"a": 4.286, "c": 30.922}, "sites": [["Sb", "6c", 0, 0, 0.3973], ["Te", "3a", 0, 0, 0], ["Te", "6c", 0, 0, 0.2145]], "starting_structure": "a measured one from the Crystallography Open Database"}, "defect_in_r²SCAN+rVV10": {"supercell_vectors_Å": [[10.716, -3.712, 0.0], [-4.286, 2.475, -10.307], [0.0, 14.849, 0.0]], "the_16_nearest_atoms_from_the_guest_by_charge_Å": {"-1": [["Te", -0.02, 2.25, 1.72], ["Te", 1.96, -1.13, 1.71], ["Te", -1.98, -1.15, 1.7], ["Te", -2.03, 1.19, -1.7], ["Te", 2.05, 1.19, -1.69], ["Te", 0.03, -2.35, -1.72], ["Sb", -4.23, 0.01, 0.2], ["Sb", -2.1, -3.67, 0.2], ["Sb", 4.24, 0.0, 0.24], ["Sb", -2.12, 3.68, 0.24], ["Sb", 2.13, 3.68, 0.24], ["Sb", 2.16, -3.68, 0.19], ["Sb", 0.02, 2.49, -3.75], ["Sb", 2.17, -1.22, -3.75], ["Sb", -2.12, -1.21, -3.79], ["Te", -4.27, -2.44, -1.78]]}}}, "notes": {"on all the methods": ["Charges from +2 to −2 were calculated, in a supercell of 50 atoms whose images lie 11.3 Å apart. There, at one mean-value k-point, away from Γ, VASP relaxed 45 defect structures with PBEsol, and then, with r²SCAN+rVV10, the best at each charge that the defect held. A relaxation stops, often at its first step in the second functional, once it is predicted to gain under 4 meV more in the first or 8 meV in the second (16 after its first step), and that gain is counted. One that runs out of steps may have up to 50 meV left. The size correction (after Kumagai and Oba) uses a static permittivity of 32 to over 200 by axis. Across a direct gap of only 0.29 eV that permittivity may be too large, and so the correction too small. It may also be unconverged. Of the structures in PBEsol, 12 began from random distortions, at charges of +1, 0 and −1. Where PBEsol left other forms near the best there, the lowest few were relaxed in r²SCAN+rVV10 too. That stage found no clearly lower state that is counted.", "Only the nearest neighbours are listed, so longer bonds may be left out.", "Every value leaves out spin–orbit coupling, which in r²SCAN+rVV10 narrows the host's gap by 0.16 eV (59%).", "The host was relaxed with its symmetry kept. On a coarser k-mesh that both codes took, VASP's gap with the supercell's PAW files differs from our DFT code's in HSE06 by −0.080 eV (−18.4%), and in DD-RSH-CAM by −0.078 eV (−27.9%). The conduction-band bottom is set by our DFT code's gap, so depths below it from VASP's cells would change by as much against VASP's own.", "DD-RSH-CAM's share of exact exchange comes from the electronic permittivity in r²SCAN, and wasn't made self-consistent. Fitted to the screening in the random-phase approximation on r²SCAN's bands, its inverse range is 1.18 Å⁻¹.", "Spin–orbit coupling closes the host's gap in r²SCAN, or nearly does, and may invert its bands, so that gap's change may understate how far the edges move.", "The search can still miss a lower structure. In 91 settled defects of a random sample, twelve further random starting structures at each charge that they held lowered the least energy at some Fermi level by over 0.1 eV in 11, in r²SCAN's first supercell. The median of those falls was 0.4 eV (17% of the gap), and the largest 1.9 eV. Counting unstable charges too, 27 of 424 states fell by over 0.1 eV. This record's values include no such further random structures.", "To scale any error here, 0.1 eV is 23% of this crystal's gap in HSE06. The tests and other runs of ours that the methods' notes cite mostly used earlier builds of the programs."], "on r²SCAN+rVV10": ["Aligned by the mean electrostatic potential, HSE06's valence-band top lies 0.16 eV below r²SCAN+rVV10's, and its conduction-band bottom 0.02 eV above r²SCAN+rVV10's, whose gap is 0.26 eV with the supercell's settings. Unless it is said below, a deep level stays put while those edges move, so its depth changes by that edge's shift.", "With r²SCAN+rVV10, VASP also relaxed the states that are stable or nearly so in a larger supercell, of 95 atoms whose images lie 14.9 Å apart, and corrected them likewise. That changed their energies by +0.22 eV at +1, +0.12 eV at 0 and +0.04 eV at −1. In that cell they and the perfect crystal were last relaxed with four k-points in place of one, which by itself changed their energies by up to 0.16 eV, except that a state with a trapped or a widely spread carrier kept one, and takes that change from a state without it. The results include those changes, while the structures are the first cell's. Any other charge takes the change of the nearest one that was repeated. Counting from the valence-band top, the first cell alone gave (0/−1) not settled.", "The level (0/−1) isn't given: a further hole may well be held like the one before it, but this method can't show how deeply. It isn't known whether the defect can turn positive.", "At a charge of −1, with three unpaired electrons and 85% of the atoms' spin on one V, it has 6 Te at 2.83 to 2.92 Å, where Sb had 6 Te at 3.00 to 3.17 Å.", "Where V has a partly filled d or f shell, its levels are less sure, since r²SCAN misplaces such a shell. At a charge of +2 a state with two unpaired electrons lay lowest in PBEsol, but had some of its charge in a band. So the one that was kept, with no unpaired electrons, may be an excited state, and that charge more stable than it seems.", "These further numbers aren't settled. By r²SCAN+rVV10's own states, at +2, +1, 0, −1 and −2, (0/−1) lies 0.18 eV inside the valence band. A carrier in a wide orbital is counted from its band edge there, and moves with it from r²SCAN to HSE06. The energy of so spread a hole depends on the cell. At its one k-point, the perfect crystal's highest filled level lies 0.30 eV below the valence-band top.", "These numbers aren't settled, and are only for information. With the Fermi level at the valence-band top, the formation energy came out at 0.42 eV or less at a charge of 0. A bound isn't a run's energy, but that of the next charge with a weakly bound carrier added.", "With the Fermi level at the valence-band top, the formation energy is 1.37 eV at a charge of +2 and 0.80 eV at +1. By these runs those charges are never stable, and in a larger cell the defect may not keep them.", "No formation energy is given at a charge of −2, where the spin that lay lowest in PBEsol had some of its charge in a band, so that the one that was kept may be an excited state.", "With the Fermi level less than 0.01 eV below the conduction-band bottom its energy is below zero, so it would form until it had pushed the Fermi level back.", "The chemical potentials rest on energies at 0 K in r²SCAN+rVV10, by our DFT code, of the elements, the host and any competing phases, each relaxed within its symmetry and searched for lower magnetic states in small cells. Those phases were picked from lists of known and predicted crystals by earlier calculations and learned potentials' estimates, so one may have been missed. Unmeasured cells that seem to be only the host with a little of the guest weren't counted."], "on HSE06": ["Our DFT code then relaxed the perfect cell and seven of the defect's structures in HSE06, on the same lattice but without dispersion forces. The perfect cell's atoms moved by up to 0.04 Å, which gained 0.04 eV, and the defect's structures were given the same moves beforehand. The valence-band top and the gap of 0.47 eV are HSE06's by our DFT code for the crystal's own cell, whose atoms were relaxed likewise, but on a k-mesh and with its symmetry kept. That widened the gap by 0.04 eV.", "At each structure's end our DFT code searched for a lower electronic state, with the net spin free. The atoms were held in that search, so it can miss a state that is lower only once they have moved. At a charge of +2 it found a state 0.87 eV lower, with a net moment of 2.0 μB, which isn't counted, since a carrier is in a band or a wide orbital there, which gains too much by exchange with itself in so small a cell. At a charge of −2 it found a state 1.75 eV lower, with a net moment of 2.0 μB, which isn't counted, since a carrier is in a band or a wide orbital there, which gains too much by exchange with itself in so small a cell.", "With r²SCAN+rVV10, VASP also relaxed the states that are stable or nearly so in a larger supercell, of 95 atoms whose images lie 14.9 Å apart, and corrected them likewise. That changed their energies by +0.22 eV at +1, +0.12 eV at 0 and +0.04 eV at −1. In that cell they and the perfect crystal were last relaxed with four k-points in place of one, which by itself changed their energies by up to 0.16 eV, except that a state with a trapped or a widely spread carrier kept one, and takes that change from a state without it. HSE06 wasn't run in that cell, and its energies at those charges are given the same changes. Any other charge takes the change of the nearest one that was repeated.", "As the Fermi level rises through the gap, the defect's charge goes from 0 to −1. (0/−1) isn't settled: at a charge of 0, a further hole may well be held like the one before it, but this method can't show by how much. It isn't known whether the defect can turn positive.", "Counting from the valence-band top, the study from r²SCAN+rVV10's energies, in HSE06's gap of 0.43 eV on r²SCAN's structure, has (0/−1) not settled.", "At a charge of −1, with three unpaired electrons and 91% of the atoms' spin on one V, it has 6 Te at 2.88 to 2.92 Å, where Sb had 6 Te at 2.99 to 3.16 Å.", "In HSE06 some of the charge is in a band at a charge of +1 and 0, so those are left out.", "The defect's own relaxation in HSE06 gained 0.05 eV at +2, 0.04 eV at −1 and 0.10 eV at −2.", "Where V has a partly filled d or f shell, its levels are less sure, since its starting structures and spins come from semilocal functionals, and a hybrid too can misplace such a shell.", "These further numbers aren't settled. A state at a charge of 0 isn't counted, since some of the charge is in a band. If it is counted, then by HSE06's own states, at +2, +1, 0, −1 and −2, (0/−1) lies 0.20 eV inside the valence band. The energy of so spread a hole depends on the cell. At its one k-point, the perfect crystal's highest filled level lies 0.29 eV below the valence-band top, and the hole gains up to 0.08 eV by exchange with itself."], "on DD-RSH-CAM": ["Our DFT code then relaxed the perfect cell and seven of the defect's structures in DD-RSH-CAM, on the same lattice but without dispersion forces. The perfect cell's atoms moved by up to 0.01 Å, which gained 0.00 eV, and the defect's structures were given the same moves beforehand. The valence-band top and the gap of 0.28 eV are DD-RSH-CAM's by our DFT code for the crystal's own cell, whose atoms were relaxed likewise, but on a k-mesh and with its symmetry kept. That hardly changed the gap. DD-RSH-CAM's share of exact exchange falls from 100% at short range to 3% at long range, which is the inverse of the crystal's electronic permittivity, and is half way between at 0.4 Å.", "At each structure's end our DFT code searched for a lower electronic state, with the net spin free. The atoms were held in that search, so it can miss a state that is lower only once they have moved. For the states that count it found none more than 0.03 eV lower.", "With r²SCAN+rVV10, VASP also relaxed the states that are stable or nearly so in a larger supercell, of 95 atoms whose images lie 14.9 Å apart, and corrected them likewise. That changed their energies by +0.22 eV at +1, +0.12 eV at 0 and +0.04 eV at −1. In that cell they and the perfect crystal were last relaxed with four k-points in place of one, which by itself changed their energies by up to 0.16 eV, except that a state with a trapped or a widely spread carrier kept one, and takes that change from a state without it. DD-RSH-CAM wasn't run in that cell, and its energies at those charges are given the same changes. Any other charge takes the change of the nearest one that was repeated.", "As the Fermi level rises through the gap, the defect's charge goes from 0 to −1. (0/−1) isn't settled: at a charge of 0, a further hole may well be held like the one before it, but this method can't show by how much. It isn't known whether the defect can turn positive.", "Counting from the valence-band top, the study from r²SCAN+rVV10's energies, in HSE06's gap of 0.4 eV, has (0/−1) not settled.", "At a charge of −1, with three unpaired electrons and 93% of the atoms' spin on one V, it has 6 Te at 2.90 to 2.95 Å, where Sb had 6 Te at 2.99 to 3.17 Å.", "In DD-RSH-CAM some of the charge is in a band at a charge of +2, +1, 0 and −2, so those are left out.", "The defect's own relaxation in DD-RSH-CAM gained 0.06 eV at −1.", "Where V has a partly filled d or f shell, its levels are less sure, since its starting structures and spins come from semilocal functionals, and a hybrid too can misplace such a shell.", "These further numbers aren't settled. A state at a charge of 0 isn't counted, since some of the charge is in a band. If it is counted, then by DD-RSH-CAM's own states, at +2, +1, 0, −1 and −2, (0/−1) lies 0.29 eV inside the valence band. The energy of so spread a hole depends on the cell. At its one k-point, the perfect crystal's highest filled level lies 0.30 eV below the valence-band top, and the hole gains up to 0.05 eV by exchange with itself."]}, "run_times": ["HSE06 single point, with a search for lower states, in our DFT code (50 atoms): 589 s on 8 vCPUs (Intel Xeon).", "HSE06 relaxation, with a search for lower states, in our DFT code, 8 runs (50 atoms): 446 to 2,240 s each on 8 vCPUs (AMD EPYC, Intel Xeon).", "HSE06 band edges of the host in our DFT code, 2 runs (5 atoms): 14 to 17 s each on 16 vCPUs (AMD EPYC, Intel Xeon).", "HSE06 relaxation of the host's own cell in our DFT code (5 atoms): 22 s on 8 vCPUs (Intel Xeon).", "DD-RSH-CAM single point, with a search for lower states, in our DFT code (50 atoms): 626 s on 8 vCPUs (Intel Xeon).", "DD-RSH-CAM relaxation, with a search for lower states, in our DFT code, 8 runs (50 atoms): 472 to 3,656 s each on 8 vCPUs (AMD EPYC, Intel Xeon).", "DD-RSH-CAM band edges of the host in our DFT code, 2 runs (5 atoms): 16 to 19 s each on 16 vCPUs (AMD EPYC, Intel Xeon).", "DD-RSH-CAM relaxation of the host's own cell in our DFT code (5 atoms): 43 s on 8 vCPUs (Intel Xeon).", "HSE06 single point of a reference in our DFT code, 2 runs (1 to 2 atoms): 14 to 64 s each on 8 vCPUs (AMD EPYC, Intel Xeon).", "r²SCAN+rVV10 single point, with a search for lower states, in our DFT code, 2 runs (50 atoms): 142 to 216 s each on 8 vCPUs (Intel Xeon).", "r²SCAN+rVV10 single point of a reference in our DFT code, 2 runs (1 to 2 atoms): 3 to 18 s each on 8 vCPUs (AMD EPYC, Intel Xeon)."]}